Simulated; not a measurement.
{"material": "amorphous Ge₂₃Te₄₄Se₃₃", "nominal_atomic_percent": {"Ge": 23.0, "Se": 33.0, "Te": 44.0}, "how_its_cells_were_made": "A learned potential (a NEP) cooled 6 melts of about 100 atoms (starting temperature 1200 K) at 0.7 K/ps, under 0.3 GPa, and another, PET-MAD, annealed them. VASP, in r²SCAN+rVV10 without spin, then relaxed each glass's atoms and volume at 0 K. The melts were cooled under a load, which was chosen to bring six trial glasses near their measured densities. So fast a quench leaves more disorder than a real glass has, and the composition may really crystallise or unmix.", "cell": "Number 2 of 6. One cell's values scatter about the glass's.", "atoms_in_the_cell": {"Ge": 23, "Se": 33, "Te": 44}, "structure": {"method": "A learned potential's quench, last relaxed in r²SCAN+rVV10 by our DFT code.", "cubic_cell_side_angstrom": 14.874, "positions_angstrom": {"Ge": [[7.17, 5.09, 1.45], [0.54, 6.88, 12.11], [6.8, 0.45, 7.88], [8.49, 7.09, 13.62], [6.17, 9.87, 5.34], [10.38, 0.08, 12.55], [10.24, 5.35, 10.83], [3.91, 12.04, 3.45], [7.47, 13.39, 14.09], [5.35, 13.81, 10.96], [1.9, 5.15, 10.89], [2.95, 0.55, 3.01], [3.4, 0.85, 8.15], [12.77, 11.0, 6.56], [4.68, 3.62, 2.7], [1.04, 10.24, 12.92], [14.02, 13.14, 13.46], [8.93, 8.39, 10.22], [7.1, 11.22, 2.05], [9.25, 10.86, 7.46], [12.16, 6.86, 10.92], [1.19, 0.61, 0.6], [10.08, 8.98, 2.12]], "Se": [[8.76, 0.27, 6.47], [8.88, 6.27, 9.11], [5.99, 14.87, 13.01], [6.01, 7.86, 6.54], [3.9, 10.6, 5.33], [3.51, 0.35, 10.49], [7.69, 9.9, 8.94], [1.15, 12.55, 12.29], [2.3, 13.57, 4.29], [7.3, 13.71, 9.59], [9.04, 4.87, 12.85], [6.07, 13.09, 3.17], [14.48, 13.76, 0.84], [7.36, 8.38, 12.0], [6.53, 9.17, 3.07], [0.23, 9.01, 11.03], [9.44, 11.32, 2.25], [1.74, 7.14, 14.19], [0.72, 1.8, 13.47], [13.29, 6.14, 12.88], [4.89, 14.47, 6.78], [10.19, 12.83, 8.44], [4.59, 1.76, 4.17], [5.82, 3.29, 0.64], [1.0, 1.89, 2.63], [13.0, 2.25, 14.84], [3.37, 10.91, 1.44], [9.36, 12.82, 12.74], [3.49, 0.02, 0.76], [7.66, 11.7, 5.88], [6.47, 11.29, 14.61], [6.62, 7.04, 0.21], [10.93, 9.42, 6.59]], "Te": [[9.76, 4.91, 1.79], [1.84, 4.05, 13.86], [12.63, 3.76, 3.88], [12.32, 11.28, 13.87], [0.57, 3.18, 7.58], [4.0, 3.35, 7.8], [12.48, 9.71, 2.82], [9.46, 1.31, 10.41], [11.5, 3.16, 10.2], [12.71, 12.54, 4.44], [11.98, 3.46, 6.72], [3.77, 11.07, 8.63], [6.43, 2.76, 9.0], [8.2, 2.19, 4.91], [0.72, 2.9, 10.35], [9.58, 6.84, 3.69], [12.46, 0.13, 5.81], [14.36, 9.82, 0.12], [1.25, 12.16, 8.15], [6.27, 5.31, 3.89], [4.36, 5.11, 11.72], [9.38, 4.25, 6.3], [4.97, 6.94, 9.67], [13.46, 7.12, 6.18], [13.55, 4.42, 0.93], [0.8, 5.53, 5.21], [0.11, 9.63, 6.82], [0.97, 0.36, 7.36], [12.87, 14.8, 11.79], [3.71, 7.3, 2.94], [4.54, 11.32, 11.24], [12.75, 12.43, 8.72], [13.75, 6.08, 9.03], [13.92, 7.34, 3.25], [10.63, 8.24, 14.56], [2.34, 6.86, 8.76], [8.21, 14.75, 1.32], [3.36, 6.96, 5.93], [9.97, 1.5, 14.75], [3.32, 9.0, 13.36], [11.83, 1.16, 3.33], [2.34, 4.87, 2.49], [11.29, 9.27, 10.8], [1.67, 9.25, 2.48]]}}, "density": {"method": "The volume that VASP's r²SCAN+rVV10 gave after the learned potential's quench.", "known_error": "It was about 4% under the measured density in 32 chalcogenide glasses and films.", "g_per_cm3": 4.99}, "thermal_conductivity": {"method": "Calculated by the harmonic theory of Allen and Feldman, in r²SCAN+rVV10 without spin, by our plane-wave PAW DFT code. That relaxed the cell's atoms again at its volume, to 0.003 eV/Å, and found its force constants by perturbation theory, at 300 eV and Γ. They were interpolated to 4×4×4 wavevectors. The long-ranged forces of the Born charges are left out in this cell, where the filled and empty levels at that k-point, which may be a defect's, lie within 0.5 eV, and the levels there are smeared by 0.05 eV. A mode's diffusivity sums its couplings to the others by the heat flux, and we gave that sum's delta function a Gaussian's standard deviation of 0.32 meV, which is four spacings of the lower half of the modes. The modes have Bose–Einstein statistics, and the structure is frozen at every temperature. Anharmonicity, the long free paths of sound waves, any electrons' heat and a film's interfaces are left out.", "known_error": "It usually reads low, and it failed its check on changes. For about 35 chalcogenide glasses and films at room temperature, it gave a median of about 0.75 of the measured value, and 0.6 to 1.15 for eight in ten. Most bulk selenides read about 0.7, as did Ge₂Sb₂Te₅, the best-measured film, while one laboratory's films and two Te-rich glasses mostly read high. It followed the changes among bulk Ge–Ga–Se glasses, but among like tellurides it did worse than assuming none. Other temperatures are unchecked, and many such glasses soften or crystallise below 600 K.", "cautions": ["Some of these results are doubtful; see the notes after them."], "at_300_k_w_per_m_k": 0.143, "along_x_y_and_z_at_300_k_w_per_m_k": [0.136, 0.153, 0.14], "by_temperature_w_per_m_k": {"100 K": 0.134, "150 K": 0.139, "200 K": 0.141, "250 K": 0.142, "300 K": 0.143, "400 K": 0.143, "500 K": 0.143, "600 K": 0.144}, "notes_on_the_results": {"cautions": ["In this cell, some interpolated modes away from Γ are imaginary, and are left out."]}}, "run_times": ["r²SCAN+rVV10 relaxation, perturbation theory and Allen–Feldman sums in our DFT code (100 atoms): 2,707 s on 16 vCPUs (AMD EPYC)."]}